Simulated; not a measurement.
{"material": "amorphous Ti₄₄La₂₂Si₂₀Hf₁₄ oxide", "nominal_atomic_percent": {"Hf": 4.84, "La": 7.61, "O": 65.4, "Si": 6.92, "Ti": 15.22}, "how_its_cells_were_made": "The learned potential PET-MAD-S 1.6 cooled 6 melts of about 102 atoms (starting temperature 3000 to 3800 K) at 66 to 84 K/ps, with its pressure corrected to DFT's, to 45% of their starting temperature, and then to 300 K in a few ps. VASP, in r²SCAN+rVV10 without spin, then relaxed each glass's atoms and volume at 0 K. Springs kept the hot anions from pairing. So fast a quench leaves more disorder than a real glass has, and the composition may really crystallise or unmix.", "cell": "Number 4 of 6. One cell's values scatter about the glass's.", "atoms_in_the_cell": {"Hf": 5, "La": 8, "O": 68, "Si": 7, "Ti": 16}, "structure": {"method": "A learned potential's quench, last relaxed in r²SCAN+rVV10 by our DFT code.", "cubic_cell_side_angstrom": 11.116, "positions_angstrom": {"Hf": [[4.45, 11.1, 0.13], [1.28, 0.87, 10.12], [5.38, 3.31, 6.0], [4.44, 2.77, 2.87], [5.71, 6.27, 4.38]], "La": [[8.04, 9.02, 4.32], [9.67, 3.08, 0.2], [8.65, 10.26, 0.47], [2.65, 0.99, 6.35], [0.05, 3.68, 4.61], [5.52, 3.61, 10.26], [4.73, 8.87, 6.67], [9.13, 6.6, 2.0]], "O": [[2.51, 8.49, 3.72], [0.7, 0.15, 7.9], [0.33, 1.56, 3.34], [0.1, 10.58, 0.04], [6.97, 5.18, 8.96], [5.0, 1.1, 9.68], [2.44, 2.02, 8.82], [2.54, 9.71, 6.94], [4.94, 0.33, 7.11], [3.84, 4.59, 9.08], [5.04, 1.78, 1.08], [10.78, 5.17, 6.47], [4.97, 4.32, 4.15], [1.57, 5.63, 3.97], [5.7, 8.51, 3.78], [0.74, 10.55, 5.24], [6.97, 1.94, 5.39], [10.79, 6.83, 8.33], [3.33, 7.98, 9.04], [4.75, 4.25, 1.43], [2.81, 10.45, 9.78], [8.39, 5.16, 0.17], [6.18, 5.12, 6.2], [7.42, 8.54, 1.72], [7.17, 0.21, 8.57], [3.86, 6.9, 5.49], [2.69, 0.92, 0.53], [8.61, 6.42, 6.93], [5.07, 6.2, 10.99], [9.77, 9.0, 6.68], [3.38, 3.35, 6.57], [10.06, 9.63, 2.49], [0.8, 8.92, 8.87], [4.58, 1.85, 4.82], [1.02, 4.56, 8.68], [7.09, 10.2, 6.19], [5.98, 7.72, 8.39], [10.14, 8.22, 0.13], [9.09, 3.16, 3.98], [2.64, 5.81, 0.99], [6.52, 11.11, 0.76], [9.12, 9.75, 9.16], [0.61, 2.15, 0.52], [8.51, 7.16, 9.56], [9.37, 0.83, 7.12], [5.96, 2.62, 7.88], [4.14, 10.46, 4.87], [6.59, 2.39, 2.74], [4.74, 6.76, 2.38], [5.18, 9.03, 10.9], [6.72, 11.03, 3.69], [6.52, 7.54, 5.87], [9.78, 7.21, 4.47], [0.41, 2.35, 6.59], [9.26, 0.24, 4.35], [0.43, 7.31, 2.05], [3.16, 0.99, 3.06], [8.5, 1.23, 1.82], [0.95, 7.74, 6.09], [7.39, 6.33, 3.45], [4.3, 9.91, 1.94], [10.8, 4.71, 1.95], [7.37, 2.45, 11.11], [9.57, 4.66, 9.06], [10.65, 1.89, 9.25], [1.9, 8.52, 0.15], [1.36, 10.42, 2.45], [2.38, 3.31, 2.55]], "Si": [[10.78, 1.42, 7.69], [10.82, 5.23, 8.11], [5.81, 1.05, 8.29], [2.19, 8.95, 9.73], [8.34, 5.57, 9.73], [4.23, 5.74, 1.21], [6.82, 1.56, 1.28]], "Ti": [[1.2, 5.71, 2.13], [0.53, 9.18, 1.22], [2.6, 3.73, 8.24], [10.17, 7.14, 6.16], [6.94, 6.38, 7.31], [0.81, 9.52, 6.89], [5.89, 0.4, 5.14], [10.91, 10.92, 3.7], [8.43, 10.48, 7.52], [5.62, 8.49, 2.04], [4.93, 7.63, 9.85], [2.21, 7.16, 4.83], [10.07, 8.21, 9.43], [1.69, 1.73, 2.01], [8.13, 1.7, 3.79], [3.16, 10.23, 3.31]]}}, "density": {"method": "The volume that VASP's r²SCAN+rVV10 gave after the learned potential's quench.", "known_error": "It was 4% from the measured density (root mean square) in 45 oxide glasses and dense films.", "g_per_cm3": 4.9}, "thermal_conductivity": {"method": "Calculated by the harmonic theory of Allen and Feldman, in r²SCAN+rVV10 without spin, by our plane-wave PAW DFT code. That relaxed the cell's atoms again at its volume, to 0.003 eV/Å, and found its force constants by perturbation theory, at 500 eV and Γ. They were interpolated to 4×4×4 wavevectors, with the long-ranged forces of the Born charges. A mode's diffusivity sums its couplings to the others by the heat flux, and we gave that sum's delta function a Gaussian's standard deviation of 1.1 meV, which is four spacings of the lower half of the modes. The modes have Bose–Einstein statistics, and the structure is frozen at every temperature. Anharmonicity, the long free paths of sound waves, any electrons' heat and a film's interfaces are left out.", "known_error": "It usually reads low, and it failed its check on films. For about 55 bulk oxide glasses at room temperature, it gave a median 0.8 of the measured value, and 0.65 to 1.1 for eight in ten. About a quarter of those were measured as diffusivities, which we multiplied by our own heat capacities. For 19 oxide and nitride films the median was 0.8 too, but that range was 0.5 to 1.6, and it predicted the changes between one laboratory's films no better than assuming none. In–Zn and In–Ga–Zn oxides read 0.45 to 0.75, and no oxide of Hf or Zr could be checked. Other temperatures are nearly unchecked, and the cold values can be much lower still, as Si₃N₄'s was at 100 K.", "at_300_k_w_per_m_k": 0.751, "along_x_y_and_z_at_300_k_w_per_m_k": [0.81, 0.719, 0.724], "by_temperature_w_per_m_k": {"100 K": 0.367, "150 K": 0.512, "200 K": 0.618, "250 K": 0.695, "300 K": 0.751, "400 K": 0.824, "500 K": 0.866, "600 K": 0.892}}, "dielectric_response": {"method": "Perturbation theory in r²SCAN+rVV10 by our DFT code, on a shifted 2×2×2 mesh, with the ions' part from the harmonic modes at Γ. One soft mode can dominate that part in a cell.", "known_error": "These weren't themselves checked against measurements. In 356 oxide cells both constants were a median 2% above those of a method in VASP, whose static constant erred by about 25% against measured oxides. That one was 1.6 to 1.8 times too high for five of nine films with much La or Zr, and only 0.4 to 0.6 of the four highest measured constants, those of Nb₂O₅, SrTa₂O₆, LaLuO₃ and a bismuth borate.", "electronic_dielectric_constant": 4.08, "static_dielectric_constant": 17.1, "mean_born_charges_e": {"Hf": 5.12, "La": 4.3, "O": -2.33, "Si": 3.59, "Ti": 4.58}}, "run_times": ["r²SCAN+rVV10 relaxation, perturbation theory with a field and Allen–Feldman sums in our DFT code (104 atoms): 599 s on 16 vCPUs (AMD EPYC)."]}